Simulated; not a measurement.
{"formula": "BiCu3S3", "space_group": "P2_12_12_1", "property": "effective masses", "method": {"name": "r²SCAN without spin–orbit coupling or phonons, as the bare bands' conductivity masses, averaged over each edge's carriers at 300 K", "program": "The DFT code and BoltzTraP2 26.3.1", "known_error": "Without spin–orbit coupling, masses in compounds of Tl, Pb, Bi, Po or At can be far off, and in our tests on two lead chalcogenides were about four times the measured ones or more."}, "notes": ["A carrier's mass is the harmonic mean over directions.", "The distance to the next band is the least at one k-point, among the states within 0.1 eV of the edge.", "Spin–orbit coupling on its heavy atoms can change the masses markedly.", "Coordinates of k are in the reciprocal axes of the conventional cell.", "The remaining notes are on the crystal's structure and ground state.", "r²SCAN puts Cu's and Ag's filled d levels too high, so such a compound's gap is typically 0.6 to 1.1 eV too narrow, and can close.", "With spin–orbit coupling a gap in r²SCAN is usually too narrow, so it needn't be nearer the real one than the gap without."], "caution": "The crystal's structure or ground state is in some doubt; see the notes after the results.", "values": {"electron_mass_mₑ": 0.8, "electron_masses_by_direction_mₑ": {"along c": 0.55, "along a": 0.67, "along b": 2.2}, "electron_density_of_states_mass_mₑ": 2.9, "effective_density_of_conduction_states_at_300_K_per_cm3": 1.2e+20, "conduction_bottom_at": "near k = (0.5, 0.12, 0.5)", "distance_to_the_next_conduction_band_eV": 0.0, "hole_mass_mₑ": 1.2, "hole_masses_by_direction_mₑ": {"along c": 0.65, "along a": 1.5, "along b": 4.2}, "hole_density_of_states_mass_mₑ": 1.6, "effective_density_of_valence_states_at_300_K_per_cm3": 5.1e+19, "valence_top_at": "Γ", "distance_to_the_next_valence_band_eV": 0.09}, "structure": {"cell": {"a": 6.659, "b": 7.73, "c": 10.46}, "sites": [["Bi", "4a", 0.1232, 0.1961, 0.263], ["Cu", "4a", 0.0256, 0.5599, 0.5417], ["Cu", "4a", 0.0645, 0.1734, 0.5962], ["Cu", "4a", 0.1282, 0.3637, 0.9145], ["S", "4a", 0.0932, 0.8088, 0.4271], ["S", "4a", 0.1019, 0.8271, 0.0585], ["S", "4a", 0.118, 0.5514, 0.7491]], "relaxed_in": "r²SCAN", "starting_structure": "a measured one from the Crystallography Open Database"}, "ground_state": {"method": "r²SCAN", "program": "dft", "energy_above_hull_meV_per_atom": 12, "magnetic_order": "none"}, "notes_on_the_results": {"notes": ["Two bands meet at the conduction bottom.", "The remaining notes are on the crystal's structure and ground state.", "The ground state's band edges weren't searched for again with spin–orbit coupling, so its gap with that may be too wide."]}, "run_times": {"this_property": ["r²SCAN single point with band energies, 7 runs (28 atoms, 54 k-points): from 24 s (bands at 1 k-point) to 3.1 min (bands at 320 k-points) on 16 vCPUs (AMD EPYC), summing to 14 min.", "BoltzTraP2, band interpolation and Boltzmann transport (28 atoms, 10 bands, 653 irreducible k-points): 14 s on 4 vCPUs (AMD EPYC).", "Together these used 3.7 vCPU-hours."]}}